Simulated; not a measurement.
{"formula": "Tl6TeO12", "space_group": "R-3", "property": "lattice thermal conductivity", "of": {"temperature_K": 600}, "method": {"name": "the phonons' Boltzmann equation with three-phonon, four-phonon and isotope scattering but none by electrons, and wave-like tunnelling between branches, on forces from r²SCAN", "program": "The DFT code, phono3py 4.13 and FourPhonon 1.3, with our own scripts for the force constants", "known_error": "In our test of r²SCAN near 300 K on 7 crystals with such strongly damped phonons, it was typically a factor of 1.4 from the measured value, and mostly too low. None of those was a metal or a magnet, or held hydrogen."}, "notes": ["The conductivity is a mean over directions, for the perfect lattice as it is at 0 K, whether or not that survives to this temperature.", "The force constants were fitted to the forces in 74 randomly displaced supercells, without the long-range forces of Born charges, which need a gap.", "In r²SCAN the crystal has no gap, or one of under 0.1 eV. Heat that electrons carry, which is most of a good metal's, is left out, and so is their scattering of phonons. In our test, InAs, InSb and black phosphorus, whose calculated gaps are under 0.1 eV, came within 13% of their measured conductivities. Cu, TiC and θ-TaN came within 15% of the lattice's part in published calculations that have that scattering, but W was 4 times as high. Al was about 2 to 3.5 times as high as published even without it. TiN, HfN, TaC and NbC, which were checked for their high values, were 4 to 9 times as high as published lattice parts.", "The strongest bonds set the cubic forces' share, which says little of a loosely held atom.", "The carriers' medians are weighted by the heat that each mode carries, and that of the free path needn't be the product of the other two. These medians follow whichever modes still carry the heat, so more scattering can raise them.", "Branches are counted from the lowest at each wavevector.", "The phonons' mesh has 375 wavevectors, and a listed mode's share of the heat is that of all its equivalent wavevectors together. The modes nearest Γ also stand for the longer waves that the mesh misses, so their shares, and those of the lowest frequencies, depend on the mesh. The four-phonon rates are sampled at random, so the lifetime and share of a mode that is scattered mostly that way can be far off.", "Tunnelling between branches is in the conductivity, and is left out of the shares of the heat and of the medians.", "The heat capacity and the diffusivity too are the vibrations' alone.", "The supercells' electrons are smeared by 0.2 eV, which weakens any anomaly that comes from the Fermi surface.", "Wavevectors q are in the reciprocal axes of the conventional cell.", "The vibrations are calculated without spin–orbit coupling, which can shift them with such heavy atoms."], "caution": "Some of these results are doubtful; see the notes after them.", "values": {"conductivity_W_per_m_K": 1.7, "conductivity_by_axis_W_per_m_K": {"a": 1.7, "b": 1.7, "c": 1.6}, "isotopically_pure_conductivity_W_per_m_K": 1.7, "conductivity_in_100_nm_grains_W_per_m_K": 1.4, "conductivity_by_axis_within_one_100_nm_grain_W_per_m_K": {"a": 1.4, "b": 1.4, "c": 1.3}, "frequency_below_which_heat_is_carried_in_100_nm_grains_cm-1": {"50%": 45, "90%": 352}, "percent_of_heat_by_the_lowest_three_branches_in_100_nm_grains": 68, "lattice_thermal_diffusivity_mm2_per_s": 0.58, "isochoric_heat_capacity_MJ_per_m3_K": 2.87, "heat_carriers": {"median_free_path_nm": 22, "median_speed_km_per_s": 2.0, "median_lifetime_ps": 7.2, "percent_of_heat_capacity_that_carries_half_the_heat": 0.35}, "frequency_below_which_heat_is_carried_cm-1": {"50%": 36, "90%": 270}, "percent_of_heat_by_frequency_cm-1": {"0 to 50": 71, "50 to 100": 13, "100 to 150": 4, "150 to 200": 1, "200 to 250": 0, "250 to 300": 1, "300 to 350": 2, "350 to 400": 3, "over 400": 4}, "percent_of_heat_by_branch": {"1": 20, "2": 36, "3": 20, "4": 1, "5": 1, "6": 0, "7 to 57": 21}, "modes_that_carry_the_most_heat": [{"branch": 2, "at": "q = (1/5, 0, 0)", "equivalent_wavevectors": 6, "frequency_cm-1": 19, "speed_km_per_s": 2.4, "lifetime_ps": 51, "percent_of_heat": 12.9}, {"branch": 3, "at": "q = (1/5, 0, 0)", "equivalent_wavevectors": 6, "frequency_cm-1": 36, "speed_km_per_s": 4.3, "lifetime_ps": 9.2, "percent_of_heat": 7.4}, {"branch": 3, "at": "q = (0, 1/5, 1/5)", "equivalent_wavevectors": 6, "frequency_cm-1": 48, "speed_km_per_s": 4.2, "lifetime_ps": 7.2, "percent_of_heat": 4.5}, {"branch": 1, "at": "q = (0, 0, 1/5)", "equivalent_wavevectors": 2, "frequency_cm-1": 15, "speed_km_per_s": 2.2, "lifetime_ps": 55, "percent_of_heat": 3.5}, {"branch": 2, "at": "q = (0, 0, 1/5)", "equivalent_wavevectors": 2, "frequency_cm-1": 15, "speed_km_per_s": 2.2, "lifetime_ps": 55, "percent_of_heat": 3.5}, {"branch": 3, "at": "q = (1/5, 0, 1/5)", "equivalent_wavevectors": 6, "frequency_cm-1": 45, "speed_km_per_s": 3.9, "lifetime_ps": 6.3, "percent_of_heat": 3.5}, {"branch": 2, "at": "q = (1/5, 0, 1/5)", "equivalent_wavevectors": 6, "frequency_cm-1": 24, "speed_km_per_s": 2.3, "lifetime_ps": 17, "percent_of_heat": 3.0}, {"branch": 1, "at": "q = (1/5, 0, 0)", "equivalent_wavevectors": 6, "frequency_cm-1": 16, "speed_km_per_s": 2.0, "lifetime_ps": 16, "percent_of_heat": 2.9}], "heat_capacity_weighted_anharmonic_linewidth_percent_of_frequency": 7.8, "cubic_forces_at_classical_thermal_displacements_percent_of_harmonic": 23, "four_phonon_percent_of_heat_carrying_phonons_scattering": 19, "tunnelling_percent_of_conductivity": 33}, "structure": {"cell": {"a": 9.711, "c": 9.519}, "sites": [["Tl", "18f", 0.0445, 0.2581, 0.6509], ["Te", "3a", 0, 0, 0], ["O", "18f", 0.0226, 0.2244, 0.399], ["O", "18f", 0.0387, 0.1833, 0.8885]], "relaxed_in": "r²SCAN", "starting_structure": "a measured one from the Crystallography Open Database"}, "ground_state": {"method": "r²SCAN", "program": "dft", "energy_above_hull_meV_per_atom": 0, "magnetic_order": "none"}, "notes_on_the_results": {"notes": ["The conductivity would be 16% higher without four-phonon scattering, and unchanged in the relaxation-time approximation.", "Our own correction for the longest sound waves, which phono3py's mesh samples poorly, gives 13% of the conductivity.", "The grains' walls are taken to scatter every phonon. The conductivity in grains includes 0.55 W/(m K) of tunnelling, which was calculated again with the walls' scattering added to the modes' widths. The values by axis within one grain include tunnelling.", "Tunnelling isn't calculated again for the mean values without four-phonon scattering and with one isotope of each element, but is held at 0.55 W/(m K).", "By the fitted force constants, the lowest optical mode at Γ is 64 cm⁻¹, with 97% of its kinetic energy on Tl; and the lowest mode of the waves that double the cell, at q = (1/2, 0, 1/2), is 49 cm⁻¹, with 80% of its kinetic energy on Tl and 10% on Te. A mode can be low because its atoms are heavy, so these shares needn't show which atom is held most loosely.", "At 600 K its phonons are strongly damped. Heat then also shifts their frequencies, which is left out, and can change the value by a third or more.", "A separate calculation of its harmonic spectrum, by frozen waves, found no imaginary mode at its own wavevectors.", "The remaining notes are on the crystal's structure and ground state.", "In r²SCAN, a gap as narrow as this crystal's is often half the real one, or less."]}, "run_times": {"this_property": ["Drawing of randomly displaced supercells: 3 s on 4 vCPUs (AMD EPYC).", "r²SCAN single point, 78 runs: from 17 s (57 atoms, 3×3×3 k-mesh) to 78 s (95 atoms, 36 k-points) on 16 vCPUs (AMD EPYC), summing to 44 min.", "phono3py and FourPhonon, phonon Boltzmann transport with three-phonon scattering and randomly sampled four-phonon processes, after a fit of force constants to given forces (19 atoms, 375 three-phonon q-points): 3.9 min on 16 vCPUs (AMD EPYC).", "Together these used 13 vCPU-hours."]}}